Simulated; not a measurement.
{"formula": "Bi2S3", "space_group": "Pnma", "property": "a calculation that gave no result", "of": "an insulator's quasiparticle gap, as photoemission measures it", "method": {"name": "G₀W₀, starting from the crystal as relaxed in r²SCAN+rVV10", "program": "dft", "settings": {"start": "HSE06"}, "in_general": "One step of many-body perturbation theory corrects a starting functional's band edges for screened exchange and correlation. Excitons, phonons and spin–orbit coupling, which usually lower absorption edges, are left out. Started from r²SCAN it averaged 0.1 eV above 24 simple solids' measured gaps, and started from HSE06 0.3, scattering by 0.2. From r²SCAN, shallow filled d levels left gaps too narrow, by 1.4 eV in CuCl and 0.5 in ZnO, probably partly because our basis is incomplete. The DFT code calculates the quasiparticle levels. Our own scripts extrapolate them in plane waves and k-points, interpolate the corrections onto the crystal's denser bands, and for heavy atoms may estimate spin–orbit coupling from its effect in r²SCAN."}, "notes": ["Its times may leave out other runs that it had begun."], "structure": {"cell": {"a": 11.361, "b": 3.987, "c": 11.076}, "sites": [["Bi", "4c", 0.0132, 0.25, 0.1742], ["Bi", "4c", 0.3393, 0.25, 0.9672], ["S", "4c", 0.0491, 0.25, 0.6286], ["S", "4c", 0.2141, 0.25, 0.3067], ["S", "4c", 0.3784, 0.25, 0.5573]], "relaxed_in": "r²SCAN+rVV10", "starting_structure": "a measured one from the Crystallography Open Database"}, "notes_on_the_results": {"notes": ["The GW run didn't finish."]}, "run_times": {"this_calculation": ["G₀W₀@HSE06 quasiparticle energies with their ground state, unfinished (20 atoms, 4 k-points, 100 eV screening cutoff): 6.7 h on 4 vCPUs (AMD EPYC)."]}}